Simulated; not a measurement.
{"formula": "LiBi2PdO6", "space_group": "R3", "property": "effective masses", "method": {"name": "r²SCAN without spin–orbit coupling or phonons, as the bare bands' conductivity masses, averaged over each edge's carriers at 300 K", "program": "The DFT code and BoltzTraP2 26.3.1"}, "notes": ["A carrier's mass is the harmonic mean over directions.", "The distance to the next band is the least at one k-point, among the states within 0.1 eV of the edge.", "Spin–orbit coupling on its heavy atoms can change the masses markedly.", "The moments are held in their order, which a real crystal may have lost at 300 K. Another order, even of nearly the same energy, can halve or double a heavy mass.", "The remaining notes are on the crystal's structure and ground state.", "r²SCAN can choose the wrong magnetic order, or give one to a crystal that really has none."], "caution": "Some of these results are doubtful; see the notes after them.", "structure": {"cell": {"a": 5.553, "c": 14.082}, "sites": [["Li", "3a", 0, 0, 0], ["Bi", "3a", 0, 0, 0.2227], ["Bi", "3a", 0, 0, 0.7359], ["Pd", "3a", 0, 0, 0.5207], ["O", "9b", 0.007, 0.417, 0.7802], ["O", "9b", 0.0299, 0.6172, 0.2746]], "relaxed_in": "r²SCAN", "starting_structure": "a calculated one from the Alexandria database"}, "values": {"electron_mass_mₑ": 7.7, "electron_masses_by_direction_mₑ": {"in the ab plane": 8.5, "along c": 6.5}, "electron_density_of_states_mass_mₑ": 12, "effective_density_of_conduction_states_at_300_K_per_cm3": 9.9e+20, "distance_to_the_next_conduction_band_of_its_spin_eV": 1.03, "hole_mass_mₑ": 9.2, "hole_masses_by_direction_mₑ": {"in the ab plane": 7.4, "along c": 17}, "hole_density_of_states_mass_mₑ": 10, "effective_density_of_valence_states_at_300_K_per_cm3": 8.2e+20, "distance_to_the_next_valence_band_of_its_spin_eV": 0.07}, "ground_state": {"method": "r²SCAN", "program": "dft", "energy_above_hull_meV_per_atom": 59, "magnetic_order": "antiferromagnetic"}, "notes_on_the_results": {"notes": ["The gap of these bands, 0.40 eV, is well under HSE06's, 1.16, so their edges may be other states than the real ones, or have other shapes.", "The magnetic cell is twice as large as the crystal's primitive cell. That folds the bands, so the next band can be the same one, brought from another wavevector.", "The remaining notes are on the crystal's structure and ground state.", "In r²SCAN, a gap as narrow as this crystal's is often half the real one, or less."], "on_the_method": {"known_error": "We have no test on magnets or on bands as narrow as its electrons' and holes', whose masses depend strongly on the functional, and whose real carriers often hop as small polarons."}}, "run_times": {"this_property": ["r²SCAN single point with band energies, 5 runs (20 atoms, 392 k-points, spin-polarised): from 40 s (bands at 85 k-points) to 3.2 min (bands at 320 k-points) on 16 vCPUs (Intel Xeon), summing to 8.7 min.", "BoltzTraP2, band interpolation and Boltzmann transport (20 atoms, 8 bands, 388 irreducible k-points): 7 s on 4 vCPUs (AMD EPYC).", "Together these used 2.3 vCPU-hours."]}}